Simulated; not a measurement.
{"step": "SiH2Cl2* → SiH2Cl* + Cl*", "covered_by": "N(CH3)2*, 5 in the cell, or 4.0 a nm²", "face": "tetragonal WSi₂(112)", "about": "Part of a network of reactions for the thermal atomic layer deposition of WSi2 on itself. The slab was cut from the crystal at rev-vdW-DF2's lattice (a = 3.226, c = 7.858 Å), and is 8.4 Å thick, with its lowest 57% of atoms held and Si outermost. In rev-vdW-DF2 it had the lowest surface energy of 19 endings of 9 low-index faces that aren't polar, each in its smallest cell, at chemical potentials midway between those of the film's equilibria with its two neighbouring solids. In rev-vdW-DF2's tests of this slab with Cl, CO and an adatom, a finer k-mesh than the energies' moved an energy of adsorption by up to 0.005 eV (0.3%), a wider cell (where the site was the same) by 0.04 eV (2.4%), and more held layers by 0.09 eV (5.5%), where the percentages are of those energies' mean size. Its outer atoms shift off their symmetric places, in patterns that lie within 0.02 eV a cell of one another. The film is taken to be this form of the crystal, though it may grow in another, or be amorphous.", "method": "Plane-wave PAW DFT in our DFT code. rev-vdW-DF2 made the structures and vibrations, from starts that learned potentials proposed, and r²SCAN+rVV10, optB88-vdW and RPBE are single points on those structures. optB88-vdW is close kin to rev-vdW-DF2, so their agreement shows little. RPBE has no dispersion, so it binds large fragments too weakly, to the slab and to each other. A star marks what is adsorbed. Energies are electronic, with no zero-point energy unless they say so. PET-MAD ran with D3 dispersion. The slab is W24Si60, with its lowest 48 atoms held, in a cell of 1.24 nm² by 27.5 Å, with a dipole correction. Its k-mesh is 2×2 shifted for structures and 3×3 for energies, which are extrapolated from a Gaussian smearing of 0.2 eV. Each energy had a search for lower electronic states. rev-vdW-DF2's also tested for a magnet, and the other methods have spin only where it found one. In a bond or a structure the slab's atoms are marked (s) and the layer's (l), and z is from the slab's highest atom under the layer alone. Atoms count as bonded within 1.22 times the sum of their covalent radii plus 0.1 Å, and hollows of different stacking aren't told apart. Wavenumbers are with the slab held still, so by the reduced mass the stretch of a bond to one of its atoms is too low, by up to about half where that atom is much the lighter. The layer is held still too, so the stretch of a heavy atom's bond to one of its light atoms can be several times too low. The layer's copies are spectators, and whatever the equation names is added to them. Every structure has that same count, which stay whole on the slab but are arranged anew, and its energy is taken against the layer alone, as its own search arranged it, which needn't be the lowest way. What is added can squeeze the spectators into the rest of a small cell, which can cost more than on a wide face at this coverage. Only a metal atom that is added, bare or in a complex, may bond to spectators, and not if one of its ligands is their like. Any other bond to one counts as another species, and so as another step. Whether such a layer would form, or last at a process's temperature, isn't tested here. Each reactant and product is at its lowest found, in a cell of its own with the whole layer. But SiH2Cl2* was sought by landing the free molecule, so a lower form may lie behind a barrier. A path may pass through such a form, and the values still count from the given one.", "the_layer_alone_in_rev-vdW-DF2": {"copies_by_their_bonds": {"N to 1 Si": 5}}, "search": "The learned potential PET-MAD began 18 scans and 40 guesses with the bonds half made, tried tops in 112 further arrangements of the spectators, and refined the lowest. DFT tried 3 of its lowest paths, and a lower one may exist. Moves between sites, of the spectators too, are taken to be faster than the step.", "known_errors": ["Against 15 barriers of small molecules on Ru, Rh, Ir and NiAl, derived from measurements (three are those of functionals that match molecular beams, one of them RPBE), the mean absolute error was 0.41 eV (46% of the mean size) in rev-vdW-DF2, 0.50 (55%) in r²SCAN+rVV10, 0.35 (39%) in optB88-vdW and 0.16 (18%) in RPBE. On average rev-vdW-DF2 put the 7 from the gas 0.56 eV (77%) too low, the 5 splittings on the surface 0.29 eV (31%) too low and the 3 recombinations 0.28 eV (22%) too high. In rev-vdW-DF2, 29 differences between them of over 0.2 eV (0.87 on average) were 58% off, and 86% had the right sign. So rev-vdW-DF2 missed our pass mark (0.2 eV and 25%, with differences under 50% off and 85% right in sign). RPBE met it. Trends between faces are barely tested. No measured case had a halogen, a precursor or a large ligand, or was on Mo or a silicide.", "That check is of clean faces. Among spectators only two values were checked, water's binding among O on Ru and CO's barrier to burning among O on Rh (with 0.44 of a layer, against the measured 0.5), and the mean absolute error was 0.18 eV (20% of the mean size) in rev-vdW-DF2, 0.33 (37%) in r²SCAN+rVV10, 0.18 (21%) in optB88-vdW and 0.27 (30%) in RPBE. These are too few for a pass.", "A lower arrangement may exist. A fragment that is no step's reactant has seldom had such a start.", "Of 161 random states and tops on covered faces, a search twice as long from another seed found one lower by over 0.1 eV for 29 (18%), by 1.12 eV at most, and only a higher one for 25. It found one for 1 of the 2 that had none.", "In 14 random cases with no spin in the narrower cells, VASP's r²SCAN+rVV10 gave the saddles' heights over their two ends within 0.008 eV of this program's on average (1.0% of their mean size), and 0.04 eV at worst."], "outcome": "The top is a saddle that was converged on DFT's forces, with a negative curvature along its mode. DFT relaxations from its two sides gave the structures before and after it. Those could stop at 0.05 eV/Å, so either may be a shelf and no true minimum.", "top_above_the_reactants_eV": {"covered": {"rev-vdW-DF2": 1.04, "r²SCAN+rVV10": 1.04, "optB88-vdW": 1.11, "RPBE": 2.02, "range": "0.98 eV, 75% of their mean size (0.07 eV without RPBE)"}, "clean": {"rev-vdW-DF2": 0.48, "r²SCAN+rVV10": 0.58, "optB88-vdW": 0.49, "RPBE": 0.61}}, "top_above_the_free_molecule_eV": {"covered": {"rev-vdW-DF2": 0.72, "r²SCAN+rVV10": 0.66, "optB88-vdW": 0.65, "RPBE": 2.32, "range": "1.67 eV, 154% of their mean size (0.07 eV without RPBE)", "signs": "agree"}, "clean": {"rev-vdW-DF2": 0.1, "r²SCAN+rVV10": 0.19, "optB88-vdW": 0.03, "RPBE": 0.78}}, "top_above_the_products_eV": {"covered": {"rev-vdW-DF2": 1.8, "r²SCAN+rVV10": 1.88, "optB88-vdW": 1.88, "RPBE": 2.01, "range": "0.21 eV, 11% of their mean size (0.08 eV without RPBE)"}, "clean": {"rev-vdW-DF2": 1.74, "r²SCAN+rVV10": 1.99, "optB88-vdW": 1.74, "RPBE": 1.85}}, "reaction_energy_eV": {"covered": {"rev-vdW-DF2": -0.76, "r²SCAN+rVV10": -0.83, "optB88-vdW": -0.76, "RPBE": 0.02, "range": "0.85 eV, 143% of their mean size (0.07 eV without RPBE)", "signs": "too near zero to tell"}, "clean": {"rev-vdW-DF2": -1.27, "r²SCAN+rVV10": -1.41, "optB88-vdW": -1.26, "RPBE": -1.24}}, "rise_of_the_top_from_the_clean_face_eV": {"rev-vdW-DF2": 0.62, "r²SCAN+rVV10": 0.48, "optB88-vdW": 0.63, "RPBE": 1.54, "range": "1.06 eV, 130% of their mean size (0.15 eV without RPBE)", "signs": "agree"}, "rates": {"about": "By transition-state theory, at kT/h over the highest in free energy of the top and the two sides, with no tunnelling, diffusion or count of equivalent paths. Where two fragments meet, a constant is per site, and is to be multiplied by both coverages. The adsorbate's atoms vibrate harmonically on a rigid slab, with imaginary modes and those under 50 cm⁻¹ raised to that, which understates the entropy of what is loosely bound. They leave out the layer's own vibrations and the entropy of its arrangements.", "°C": [200, 300, 400], "forward": {"rev-vdW-DF2_zero_point_change_to_the_top_eV": -0.03, "rev-vdW-DF2_prefactor_over_the_top_at_300_°C_per_s": "2.2e+11", "log10_rate_constant_per_s": {"rev-vdW-DF2": [0.6, 2.5, 3.8], "r²SCAN+rVV10": [0.5, 2.4, 3.8], "optB88-vdW": [-0.2, 1.8, 3.2], "RPBE": [-9.9, -6.2, -3.6], "range": [10.5, 8.7, 7.4], "range_without_RPBE": [0.8, 0.7, 0.6]}}, "backward": {"rev-vdW-DF2_zero_point_change_to_the_top_eV": -0.02, "rev-vdW-DF2_prefactor_over_the_top_at_300_°C_per_s": "4.5e+12", "log10_rate_constant_per_s": {"rev-vdW-DF2": [-6.3, -3.0, -0.6], "r²SCAN+rVV10": [-7.1, -3.6, -1.2], "optB88-vdW": [-7.1, -3.6, -1.2], "RPBE": [-8.5, -4.8, -2.2], "range": [2.2, 1.8, 1.6], "range_without_RPBE": [0.8, 0.6, 0.6]}}, "from_the_gas": {"about": "Of an ideal gas that is trapped at every collision, and then either leaves or takes this step, on 15 sites a nm². It assumes a free way to where the path begins, which may be a ready hole in the layer, so the real chance may be orders of magnitude lower.", "collisions_per_site_and_s_at_10_Pa": [8000.0, 7300.0, 6700.0], "log10_chance_per_collision_if_the_way_in_is_free": {"rev-vdW-DF2": [-12.5, -11.0, -9.9], "r²SCAN+rVV10": [-11.9, -10.5, -9.5], "optB88-vdW": [-11.8, -10.4, -9.4], "RPBE": [-29.6, -25.1, -21.9], "range": [17.8, 14.7, 12.5], "range_without_RPBE": [0.7, 0.6, 0.5]}}}, "in_rev-vdW-DF2": {"apart": {"SiH2Cl2*": "it lies clear of the slab", "Cl*": "Cl to 1 Si", "SiH2Cl*": "Si to 1 Si"}, "along_the_path": {"before": {"eV_against_the_top_on_the_structures_mesh": -0.65, "parting_Si2–Cl5_Å": 2.06, "bonded": "it lies clear of the slab"}, "top": {"eV_against_the_top_on_the_structures_mesh": 0.0, "parting_Si2–Cl5_Å": 2.26, "bonded": "Si to 1 Si"}, "after": {"eV_against_the_top_on_the_structures_mesh": -0.45, "parting_Si2–Cl5_Å": 3.3, "bonded": "Si to 1 Si; Cl to 1 Si"}}, "at_the_top": {"bonds_to_the_slab_Å": {"Si2–Si(s)": [2.51]}, "own_bonds_Å": {"Cl1–Si2": 2.18, "Si2–H3": 1.48, "Si2–H4": 1.52, "Si2–Cl5": 2.26}, "bader_charge_e": -0.42, "bader_charges_e": {"Cl1": -0.75, "Si2": 2.27, "H3": -0.64, "H4": -0.61, "Cl5": -0.69}, "work_function_eV": {"the_layer_alone": 3.69, "with_it": 4.53}, "wavenumbers_cm-1": "82i 40 78 115 153 159 213 245 390 474 750 873 886 1951 2218", "to_the_nearest_spectators_Å": ["H4–H(l) 2.18", "Cl1–H(l) 2.58", "Cl5–H(l) 2.76"], "structure_Å": "Cl1 0.00 0.00 4.51; Si2 0.79 0.26 2.50; H3 2.17 0.68 2.80; H4 -0.10 1.48 2.32; Cl5 1.10 -1.98 2.33; Si(s) 0.78 0.38 -0.01; H(l) -2.14 1.80 3.03; H(l) -1.44 -1.65 3.15; H(l) 3.74 -1.27 2.71"}}, "notes": ["In RPBE the reactant lies above the free molecule at this structure, so barriers and rates from that state mean little there."], "run_times": ["a search for a fragment's layers with the learned potential PET-MAD (165 atoms): 5,395 s on 16 vCPUs (AMD EPYC).", "anneals by molecular dynamics, and relaxations with a learned potential, and not DFT (129 atoms): 86 s on one shared H100.", "relaxations with a learned potential, and not DFT (129 atoms): 1 s on one shared H100.", "rev-vdW-DF2 relaxation of a slab in our DFT code, 5 runs (129 atoms): 134 to 373 s each on 16 vCPUs (AMD EPYC, Intel Xeon).", "rev-vdW-DF2 single point on a slab in our DFT code, with a search for lower electronic states, 4 runs (129 to 134 atoms): 40 to 313 s each on 16 vCPUs (AMD EPYC).", "a search for a fragment's poses with the learned potential PET-MAD (89 atoms): 483 s on 16 vCPUs (AMD EPYC).", "a search for a step's saddles with the learned potential PET-MAD, 2 runs (89 to 134 atoms): 1,870 to 3,580 s each on 16 vCPUs (AMD EPYC).", "a search for a fragment's poses among spectators with the learned potential PET-MAD (134 atoms): 925 s on 16 vCPUs (Intel Xeon).", "rev-vdW-DF2 search for a saddle and its ends in our DFT code, with the learned potential PET-MAD choosing the steps (134 atoms): 2,442 s on 16 vCPUs (AMD EPYC).", "r²SCAN+rVV10 single point on a slab in our DFT code, with a search for lower electronic states, 2 runs (129 to 134 atoms): 128 to 132 s each on 16 vCPUs (AMD EPYC).", "optB88-vdW single point on a slab in our DFT code, with a search for lower electronic states, 2 runs (129 to 134 atoms): 52 to 84 s each on 16 vCPUs (AMD EPYC, Intel Xeon).", "RPBE single point on a slab in our DFT code, with a search for lower electronic states, 2 runs (129 to 134 atoms): 35 to 55 s each on 16 vCPUs (AMD EPYC, Intel Xeon).", "rev-vdW-DF2 force constants of an adsorbate by finite differences in our DFT code (134 atoms): 1,044 s on 16 vCPUs (Intel Xeon)."]}